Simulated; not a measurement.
{"formula": "Sb2Te2Se", "space_group": "R-3m", "property": "Mössbauer parameters", "of": {"nucleus": "121Sb"}, "method": {"name": "r²SCAN+rVV10", "program": "dft", "known_error": "These runs use's own PAW data, which differ from the ground state's."}, "notes": ["The parameters are for atoms at rest. Velocities are for the γ ray of 37.13 keV. The coupling is eQVzz, for the ground level's tabulated quadrupole moment Q of −543 mb (Stone, IAEA, INDC(NDS)-0833, 2021).", "Spin–orbit coupling is left out, which can move the gradients at and beside Sb and Te. In our tests it moved some heavy elements' by next to nothing, and Bi's in Bi₂Se₃ by over half.", "The remaining notes are on the crystal's structure and ground state.", "The ground state's two gaps alone don't show whether spin–orbit coupling has inverted the bands.", "Without spin–orbit coupling, a narrow gap in r²SCAN+rVV10 of a compound of Sb, Te, Hg or Tl can be too wide as well as too narrow.", "With spin–orbit coupling a gap in r²SCAN+rVV10 is usually too narrow, unless the bands are inverted, so it needn't be nearer the real one than the gap without."], "caution": "The crystal's structure or ground state is in some doubt; see the notes after the results.", "values": {"sites": {"Sb": {"isomer_shift_mm_per_s": -6.51, "quadrupole_coupling_mm_per_s": 0.22, "Vzz_1e21_V_per_m2": -0.51, "asymmetry": 0, "Vzz_axis": "along c"}}}, "structure": {"cell": {"a": 4.199, "c": 30.501}, "sites": [["Sb", "6c", 0, 0, 0.3919], ["Te", "6c", 0, 0, 0.218], ["Se", "3a", 0, 0, 0]], "relaxed_in": "r²SCAN+rVV10", "starting_structure": "a measured one from the Crystallography Open Database"}, "ground_state": {"method": "r²SCAN+rVV10", "program": "dft", "energy_above_hull_meV_per_atom": 0, "magnetic_order": "none"}, "notes_on_the_results": {"notes": ["By Löwdin's projections in the DFT code, Sb's valence shell holds 1.93 s and 2.66 p electrons, of which the p orbital along the axis of Vzz holds 0.89 electrons, and the two across it 0.88 each on average. These counts move charge from anions to cations, so they compare only between sites with like neighbours, and to about 0.03 electron. In our tests an imbalance of under 0.2 electron followed the gradient poorly. In a few test crystals an s electron was worth about −19 mm/s of shift, and a p electron +1.", "The isomer shift is against InSb, from the density at the nucleus by a straight line that is fitted to the measured shifts of 16 sites. How well it ranks similar crystals hasn't been tested.", "The remaining notes are on the crystal's structure and ground state.", "Learned potentials relaxed some other structures of this formula and put them higher, and DFT didn't calculate them, so one may still be lower."]}, "run_times": {"this_property": ["r²SCAN+rVV10 single point with electric field gradients (5 atoms, 3,267 k-points): 49 s on 4 vCPUs (Intel Xeon).", "r²SCAN+rVV10 single point with electric field gradients on a coarser k-mesh as a check (5 atoms, 1,350 k-points): 28 s on 4 vCPUs (Intel Xeon).", "r²SCAN+rVV10 single point (5 atoms, 338 k-points): 22 s on 4 vCPUs (Intel Xeon).", "Together these used 6.6 vCPU-minutes."]}}